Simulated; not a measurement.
{"formula": "Cs2KRhI6", "space_group": "Fm-3m", "property": "effective masses", "method": {"name": "r²SCAN+rVV10 without spin–orbit coupling or phonons, as the bare bands' conductivity masses, averaged over each edge's carriers at 300 K", "program": "The DFT code and BoltzTraP2 26.3.1", "known_error": "We have no test on the edges of a gap that may lie between d levels, whose masses depend strongly on the functional."}, "notes": ["The distance to the next band is the least at one k-point, among the states within 0.1 eV of the edge.", "Spin–orbit coupling on its heavy atoms can change the masses markedly.", "Spin–orbit coupling splits a degenerate valence top, and in our tests on nine cubic crystals made the holes' density-of-states mass 1.8 times lighter.", "The remaining notes are on the crystal's structure and ground state.", "In our tests on compounds of Rh, Ir, Pd, Pt or Au with oxygen or a halogen, the gap in r²SCAN+rVV10 was typically 30 to 50% narrower than HSE06's, which may itself be too wide.", "With spin–orbit coupling a gap in r²SCAN+rVV10 is usually too narrow, so it needn't be nearer the real one than the gap without."], "structure": {"cell": {"a": 11.886}, "sites": [["Cs", "8c", 0.25, 0.25, 0.25], ["K", "4a", 0, 0, 0], ["Rh", "4b", 0.5, 0.5, 0.5], ["I", "24e", 0.2745, 0, 0]], "relaxed_in": "r²SCAN+rVV10", "starting_structure": "a calculated one from the Alexandria database"}, "values": {"electron_mass_mₑ": 0.59, "electron_density_of_states_mass_mₑ": 1.2, "effective_density_of_conduction_states_at_300_K_per_cm3": 3.2e+19, "conduction_bottom_at": "X", "distance_to_the_next_conduction_band_eV": 0.52, "hole_mass_mₑ": 1.4, "hole_density_of_states_mass_mₑ": 5.3, "effective_density_of_valence_states_at_300_K_per_cm3": 3e+20, "valence_top_at": "Γ", "distance_to_the_next_valence_band_eV": 0.0}, "ground_state": {"method": "r²SCAN+rVV10", "program": "dft", "energy_above_hull_meV_per_atom": 59, "magnetic_order": "none"}, "notes_on_the_results": {"notes": ["Three bands meet at the valence top, to within 5 meV."]}, "run_times": {"this_property": ["r²SCAN+rVV10 single point with band energies, 2 runs (10 atoms, 3×3×3 k-mesh): 11 s (bands at 10 k-points) and 23 s (bands at 20 k-points) on 4 vCPUs (Intel Xeon).", "r²SCAN+rVV10 single point with band energies, 4 runs (10 atoms, 3×3×3 k-mesh): from 15 s (bands at 69 k-points) to 43 s (bands at 320 k-points) on 16 vCPUs (Intel Xeon), summing to 1.8 min.", "BoltzTraP2, band interpolation and Boltzmann transport (10 atoms, 7 bands, 208 irreducible k-points): 7 s on 4 vCPUs (Intel Xeon).", "Together these used 31 vCPU-minutes."]}}